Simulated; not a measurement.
{"formula": "CaAu2GaSn", "space_group": "P4/nmm", "property": "orbital make-up of the electronic states", "method": {"name": "r²SCAN, with Löwdin's projections of the states", "program": "our DFT code", "known_error": "In our tests on 61 crystals, our DFT code and VASP agreed within 0.05 eV on a centre and 1 point on a share nine times in ten, but another choice of orbitals often changes a share by 10 to 60% of itself, and typically moves a centre by 0.1 eV, or by 0.3 for an early metal's d and 0.7 for a metal's p."}, "notes": ["Our DFT code projects the states on free atoms' orbitals, made orthogonal by Löwdin's method, and our own script averages over energy, so counts and shares are approximate.", "A shell's centre is the mean energy of the middle 80% of its filled states, over all its element's atoms, and its marks are the means around their 10% and 90% points. Its count includes its share of the bonds, so a formally empty shell has one too.", "Energies are from the Fermi level, and states are counted down to −12 eV, or −17 for Ga 4s, Ga 4p, Sn 5s and Sn 5p. A shell may have gaps between its marks, so its centre is a mean and needn't be a level. Weight in a distant band can pull a mark far out, and the centre too.", "Densities of states are of both spins, and are converged to about 5%, except beside narrow peaks and in dips. Those at the Fermi level are averaged over about 0.1 eV, so beside a steep edge they take in its tail.", "The rest of the states lies in shells that aren't named, such as most elements' outer s, or in no orbital, as between the atoms. Most metals' empty p shells aren't projected on, so their neighbours' counts and shares take in part of that weight.", "The empty d shell of Ca is projected on for the shares, and not for the counts.", "The d shell of Ca is wide enough to take in part of the neighbours' states, so its weight at the Fermi level can be too high.", "These states are calculated without spin–orbit coupling, which would split Au 5d and Sn 5p."], "values": {"filled_shells": {"Au 5d": {"electrons_per_atom": 9.6, "centre_eV": -5.16, "lower_mark_eV": -6.3, "upper_mark_eV": -3.8}, "Ga 4s": {"electrons_per_atom": 1.4, "centre_eV": -6.79, "lower_mark_eV": -9.2, "upper_mark_eV": -1.7}, "Ga 4p": {"electrons_per_atom": 2.7, "centre_eV": -3.18, "lower_mark_eV": -6.4, "upper_mark_eV": -0.4}, "Sn 5s": {"electrons_per_atom": 1.6, "centre_eV": -7.36, "lower_mark_eV": -10.5, "upper_mark_eV": -2.0}, "Sn 5p": {"electrons_per_atom": 2.9, "centre_eV": -3.46, "lower_mark_eV": -7.7, "upper_mark_eV": -0.6}}, "states_at_the_fermi_level_per_eV_per_atom": 0.4, "mean_states_per_eV_per_atom_in_ranges_from_the_fermi_level": {"−1.5 to 0 eV": 0.37, "−0.3 to 0 eV": 0.39, "0 to 0.3 eV": 0.43, "0 to 1.5 eV": 0.36}, "shares_at_the_fermi_level_percent": {"Ga 4p": 29, "Sn 5p": 19, "Ca 3d": 19, "Au 5d": 11, "Sn 5s": 6, "Ga 4s": 3, "the rest": 14}, "states_at_the_fermi_level_per_eV_per_atom_of_its_element": {"Ca 3d": 0.37, "Au 5d": 0.11, "Ga 4s": 0.065, "Ga 4p": 0.59, "Sn 5s": 0.12, "Sn 5p": 0.38}}, "structure": {"origin_choice": 2, "cell": {"a": 4.503, "c": 10.949}, "sites": [["Ca", "2c", 0.25, 0.25, 0.231], ["Au", "2a", 0.75, 0.25, 0], ["Au", "2c", 0.25, 0.25, 0.658], ["Ga", "2c", 0.25, 0.25, 0.8833], ["Sn", "2b", 0.75, 0.25, 0.5]], "relaxed_in": "r²SCAN", "starting_structure": "a calculated one from the Open Quantum Materials Database"}, "ground_state": {"method": "r²SCAN", "program": "our DFT code", "energy_above_hull_meV_per_atom": 24, "magnetic_order": "none"}, "notes_on_the_results": {"notes": ["Within 1.5 eV of the Fermi level the density of states, per eV and atom and averaged over about 0.1 eV, is highest (0.43) at +0.10 eV. Within 1.5 eV of the Fermi level it is lowest (0.24) at the upper end of that range."]}, "run_times": {"this_property": ["Our DFT code, r²SCAN single point with density of states, 2 runs (10 atoms, 256 k-points, 1,350-point k-mesh for the density of states): 21 to 26 s each on 16 vCPUs (AMD EPYC).", "Of these, the runs added for the analysis of the shells (methods run: r²SCAN) used 5.6 vCPU-minutes.", "Of these, the runs added for the analysis of the Fermi level (methods run: r²SCAN) used 6.9 vCPU-minutes.", "A calculation may also rest on runs that weren't added for it."]}}